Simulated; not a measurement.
{"material": "amorphous SiO₂/largely crystalline HfO₂ with an oxide layer of 75% Yb and 25% Be", "family": "dipole layers between amorphous silica and largely crystalline hafnia", "design": {"dopant": "Be", "codopant": "Yb", "share": 75}, "added_cations_1e14_per_cm2": {"Be": 1.81, "Yb": 5.44}, "method": "Learned potentials made this structure. NEP89 quenched the two films, and PET-MAD relaxed them, and then, with every mass set to 25 u, melted the middle of the stack at 5000 K, held it at 3200 K for 4.5 ps, cooled it to 1400 K in 9 ps and then to 100 K, and relaxed it. r²SCAN in VASP at 420 eV (PAW, Γ point, dipole correction) then relaxed it for up to 12 steps, towards 0.12 eV/Å. Atoms tagged 0 stayed where the potentials put them, and those tagged 2 moved as one body. A threshold shift is the vacuum step of a blank, which is the same stack with a layer of HfO₂, less this stack's. The learned potential is poor for open 4f shells, so it melted Lu in place of Yb, and only the DFT relaxation tells the two apart. There Yb is trivalent, with its 4f electrons held in the core, so their levels are left out of the gap. Our DFT code has no PAW file of Eu, Gd or Yb with 4f in the core, so VASP calculated these cells. The undoped ones are our DFT code's.", "check_against_measurements": "This method missed its check: for six elements, differences between mean shifts were 0.32 V off, where 0.25 was allowed and predicting no change gives 0.44. That supports a large change's direction, and not its size. The other quantities are unchecked. No measured shift was compared for Be. No measured shift was compared for Yb.", "limits": "There is no silicon channel, gate metal or fixed charge, and the layer was put at the interface by hand. The potentials have no explicit long-range electrostatics. PET-MAD's energies favour large dipoles more than r²SCAN's do, so it probably exaggerates differences between layers. The slab's free faces can set its gap. The melt's height is fixed by an assumed volume for each oxide, which the added thickness mostly repeats.", "note": "This is one small glass. Its step scatters from glass to glass by 0.6 to 1.2 V, depending on the layer, so only the mean of many is a prediction. A state's shares are of its weight inside VASP's PAW spheres, and another division would give other shares.", "zero_of_the_shifts": "The blank only adds HfO₂ to HfO₂, which should shift nothing, yet its vacuum step lies 0.26 ± 0.05 V from that of the stack with no layer, for an unknown cause. So the zero of these shifts is unsure by about that much, and those from the blank were mostly more negative than the measured ones.", "threshold_shift_of_all_cells_V": {"mean": -0.31, "standard_error": 0.082, "cells": 125, "mean_from_the_stack_with_no_layer": -0.051}, "r2SCAN": {"vacuum_step_hafnia_less_silica_eV": -0.153, "slab_gap_eV": 3.882, "highest_filled_state_shares": {"O": 0.88, "Si": 0.0, "Hf": 0.04, "Yb": 0.08, "Be": 0.0}, "lowest_empty_state_shares": {"O": 0.49, "Si": 0.31, "Hf": 0.08, "Yb": 0.12, "Be": 0.0}, "threshold_shift_V": -0.823, "largest_force_left_eV_per_angstrom": 0.12, "dopants": {"Be": {"effective_coordination_number": 3.13, "oxygen_bond_angstrom": 1.632, "share_of_its_oxygens_on_Si": 0.29, "share_of_its_oxygens_on_Hf": 0.57}, "Yb": {"effective_coordination_number": 5.1, "oxygen_bond_angstrom": 2.177, "share_of_its_oxygens_on_Si": 0.57, "share_of_its_oxygens_on_Hf": 0.57}}, "Si_O_Si_bridges": 39, "oxygens_on_one_Si": 18, "O_O_bonds": 0}, "structure_from_the_learned_potentials": {"cell_angstrom": [10.5, 10.5, 29.0], "elements": "O O O O O O Si O Si Si Si O O O O O Si Si Si O O O O O O Si Si Si O O O Si O O O O Si O O O O Si O O O O Si Si O O Si Si O O Si O O O O O Si Si Si Si O O O Si O O O Si O O Hf O O Hf O Hf O O O Hf O Hf O O O O Hf O Hf Hf Hf Hf O O O O O O Hf O O O Hf O Hf O O O O Hf O O Hf Hf O O O Hf O O Hf O Hf O O O Hf Hf O O O Hf Hf O O O O Hf O O Yb O Yb Yb O O O O Be O Be Yb Yb O O O O O Yb", "tags": "1011100110110100010100100110001000010111100100001000111100111110010101012111221222212211122121112112112221111211222212122112211221112212211122211111111111111111111", "positions_angstrom": [[8.364, 2.471, 10.32], [5.072, 6.774, 6.672], [5.189, 6.724, 10.312], [9.981, 6.075, 12.505], [6.756, 8.758, 11.3], [7.881, 7.636, 6.335], [1.552, 8.604, 6.678], [3.474, 0.63, 10.587], [4.815, 5.269, 9.606], [4.148, 9.952, 6.51], [2.868, 3.75, 16.294], [4.0, 4.321, 10.606], [2.979, 3.093, 6.58], [9.579, 2.787, 12.878], [3.766, 5.393, 8.402], [9.77, 1.144, 8.767], [4.413, 2.364, 6.811], [6.841, 10.417, 11.427], [8.202, 1.289, 9.171], [6.175, 4.599, 9.112], [1.189, 4.68, 8.161], [5.832, 3.13, 6.503], [1.209, 0.558, 12.173], [2.469, 7.542, 7.542], [9.342, 5.638, 5.614], [0.577, 5.675, 11.453], [2.773, 1.052, 12.014], [9.357, 4.074, 6.061], [6.7, 7.83, 8.527], [0.802, 9.751, 7.541], [1.033, 6.598, 10.155], [0.252, 5.694, 9.022], [4.373, 0.968, 5.963], [9.897, 6.681, 8.022], [2.63, 5.498, 6.079], [7.861, 6.67, 10.612], [3.447, 0.871, 8.964], [7.181, 3.678, 12.086], [0.631, 9.771, 10.092], [6.697, 4.966, 15.731], [9.631, 9.11, 12.206], [7.42, 2.819, 6.783], [1.883, 1.278, 8.781], [9.694, 4.543, 15.38], [0.444, 3.66, 5.973], [4.423, 2.023, 8.399], [1.805, 4.212, 6.705], [0.62, 0.262, 8.78], [5.538, 0.437, 12.154], [3.784, 10.035, 8.103], [9.432, 7.019, 6.482], [6.34, 7.835, 6.949], [3.369, 0.538, 13.452], [10.107, 4.751, 10.222], [6.588, 7.551, 10.141], [1.881, 4.976, 12.114], [8.34, 2.939, 5.375], [7.462, 1.465, 7.716], [1.74, 6.625, 14.521], [2.842, 2.658, 12.181], [3.335, 4.19, 12.056], [8.266, 2.419, 12.038], [2.292, 8.061, 13.91], [3.541, 6.37, 7.127], [8.438, 3.956, 7.459], [7.257, 0.197, 9.863], [2.795, 9.296, 5.805], [5.82, 3.625, 15.963], [5.598, 9.187, 6.385], [7.941, 0.854, 12.263], [0.24, 7.899, 5.938], [0.586, 9.559, 11.737], [7.676, 3.026, 21.607], [4.311, 4.384, 15.843], [9.66, 6.614, 19.124], [6.875, 10.182, 14.711], [7.676, 10.028, 21.608], [3.838, 1.273, 22.104], [8.259, 7.532, 15.054], [1.172, 6.522, 23.199], [7.72, 1.275, 23.564], [10.204, 6.524, 21.805], [10.204, 3.024, 21.807], [2.458, 2.836, 19.52], [2.467, 4.772, 23.575], [1.173, 3.022, 23.2], [7.813, 6.404, 18.044], [5.765, 7.811, 16.282], [4.27, 0.738, 15.833], [7.72, 4.774, 23.562], [6.427, 3.021, 23.194], [3.547, 8.422, 20.029], [9.09, 4.773, 22.092], [7.426, 2.95, 19.408], [2.952, 6.537, 19.466], [7.538, 10.047, 19.402], [0.026, 1.272, 23.62], [8.905, 4.987, 19.993], [2.155, 2.989, 15.016], [5.28, 1.271, 23.625], [8.595, 3.115, 17.847], [4.527, 4.667, 13.059], [1.173, 10.021, 23.2], [0.026, 4.774, 23.621], [2.426, 6.526, 21.618], [3.311, 4.655, 19.974], [7.376, 9.093, 16.197], [1.884, 4.902, 16.793], [0.12, 3.085, 14.579], [10.202, 10.022, 21.809], [0.112, 1.499, 15.712], [5.996, 2.896, 17.359], [4.951, 10.022, 21.812], [6.427, 6.521, 23.193], [2.467, 1.276, 23.577], [5.28, 8.271, 23.625], [4.796, 8.436, 18.037], [9.09, 1.273, 22.092], [6.185, 4.43, 19.828], [2.425, 3.027, 21.617], [7.677, 6.526, 21.607], [6.636, 6.292, 19.698], [8.636, 9.994, 17.601], [2.468, 8.275, 23.574], [3.839, 8.272, 22.103], [8.828, 1.198, 19.895], [1.45, 6.813, 16.475], [5.28, 4.772, 23.625], [7.719, 8.274, 23.562], [4.886, 6.474, 18.737], [5.373, 0.834, 14.171], [8.441, 5.871, 16.15], [0.026, 8.271, 23.622], [4.951, 3.022, 21.812], [1.088, 6.412, 18.975], [6.427, 10.021, 23.194], [9.09, 8.272, 22.092], [3.0, 7.448, 17.476], [3.536, 1.203, 19.967], [0.803, 2.184, 18.979], [4.951, 6.521, 21.811], [3.838, 4.772, 22.104], [2.425, 10.028, 21.618], [6.28, 8.406, 19.575], [9.766, 1.464, 17.834], [9.012, 8.286, 19.956], [7.899, 4.622, 10.155], [8.412, 7.433, 12.752], [3.453, 9.997, 18.205], [10.036, 6.886, 17.046], [6.141, 9.977, 17.611], [3.89, 7.924, 13.843], [3.153, 10.029, 19.761], [1.66, 8.509, 12.448], [6.146, 4.718, 12.803], [5.098, 6.448, 14.637], [2.252, 0.561, 15.331], [3.141, 2.718, 17.531], [1.773, 9.028, 15.162], [5.983, 2.664, 14.65], [6.343, 1.224, 19.484], [6.642, 6.107, 13.205], [4.806, 1.185, 17.94]]}, "structure_after_r2SCAN": {"cell_angstrom": [10.5, 10.5, 29.0], "elements": "O O O O O O Si O Si Si Si O O O O O Si Si Si O O O O O O Si Si Si O O O Si O O O O Si O O O O Si O O O O Si Si O O Si Si O O Si O O O O O Si Si Si Si O O O Si O O O Si O O Hf O O Hf O Hf O O O Hf O Hf O O O O Hf O Hf Hf Hf Hf O O O O O O Hf O O O Hf O Hf O O O O Hf O O Hf Hf O O O Hf O O Hf O Hf O O O Hf Hf O O O Hf Hf O O O O Hf O O Yb O Yb Yb O O O O Be O Be Yb Yb O O O O O Yb", "tags": "1011100110110100010100100110001000010111100100001000111100111110010101012111221222212211122121112112112221111211222212122112211221112212211122211111111111111111111", "positions_angstrom": [[8.313, 2.449, 10.31], [5.072, 6.774, 6.672], [5.171, 6.68, 10.288], [9.9, 6.012, 12.465], [6.723, 8.71, 11.271], [7.881, 7.636, 6.335], [1.552, 8.604, 6.678], [3.424, 0.519, 10.551], [4.802, 5.219, 9.605], [4.148, 9.952, 6.51], [2.846, 3.508, 16.072], [3.943, 4.268, 10.557], [2.979, 3.093, 6.58], [9.576, 2.702, 12.754], [3.766, 5.393, 8.402], [9.77, 1.144, 8.767], [4.413, 2.364, 6.811], [6.836, 10.361, 11.356], [8.202, 1.289, 9.171], [6.178, 4.548, 9.143], [1.189, 4.68, 8.161], [5.832, 3.13, 6.503], [1.156, 0.474, 12.145], [2.469, 7.542, 7.542], [9.342, 5.638, 5.614], [0.527, 5.6, 11.447], [2.728, 0.933, 11.977], [9.357, 4.074, 6.061], [6.7, 7.83, 8.527], [0.802, 9.751, 7.541], [1.016, 6.562, 10.182], [0.252, 5.694, 9.022], [4.373, 0.968, 5.963], [9.897, 6.681, 8.022], [2.63, 5.498, 6.079], [7.861, 6.654, 10.549], [3.447, 0.871, 8.964], [7.138, 3.592, 12.086], [0.592, 9.732, 10.052], [6.679, 4.729, 15.476], [9.579, 9.051, 12.152], [7.42, 2.819, 6.783], [1.883, 1.278, 8.781], [9.739, 4.324, 15.22], [0.444, 3.66, 5.973], [4.423, 2.023, 8.399], [1.805, 4.212, 6.705], [0.62, 0.262, 8.78], [5.5, 0.43, 11.966], [3.784, 10.035, 8.103], [9.432, 7.019, 6.482], [6.34, 7.835, 6.949], [3.335, 0.376, 13.378], [10.081, 4.718, 10.18], [6.562, 7.513, 10.12], [1.804, 4.829, 12.063], [8.34, 2.939, 5.375], [7.462, 1.465, 7.716], [1.82, 6.452, 14.337], [2.812, 2.536, 12.085], [3.272, 4.068, 11.996], [8.212, 2.342, 12.018], [2.287, 7.942, 13.772], [3.541, 6.37, 7.127], [8.438, 3.956, 7.459], [7.309, 0.126, 9.814], [2.795, 9.296, 5.805], [5.797, 3.407, 15.778], [5.598, 9.187, 6.385], [7.911, 0.777, 12.234], [0.24, 7.899, 5.938], [0.54, 9.485, 11.686], [7.594, 2.714, 21.275], [4.289, 4.157, 15.676], [9.597, 6.291, 18.866], [6.802, 9.859, 14.406], [7.593, 9.715, 21.276], [3.755, 0.96, 21.773], [8.236, 7.33, 14.888], [1.09, 6.21, 22.868], [7.637, 0.962, 23.233], [10.122, 6.212, 21.474], [10.121, 2.711, 21.476], [2.384, 2.548, 19.232], [2.384, 4.46, 23.244], [1.09, 2.71, 22.868], [7.759, 6.072, 17.789], [5.716, 7.567, 16.068], [4.331, 0.51, 15.666], [7.637, 4.462, 23.231], [6.344, 2.709, 22.862], [3.46, 8.138, 19.697], [9.007, 4.461, 21.76], [7.375, 2.702, 19.108], [2.89, 6.239, 19.156], [7.457, 9.77, 19.127], [-0.056, 0.96, 23.288], [8.9, 4.606, 19.676], [2.158, 2.77, 14.78], [5.198, 0.959, 23.294], [8.518, 2.757, 17.515], [4.468, 4.532, 12.997], [1.09, 9.709, 22.868], [-0.057, 4.461, 23.29], [2.344, 6.213, 21.287], [3.232, 4.356, 19.641], [7.293, 8.849, 15.956], [1.861, 4.65, 16.59], [0.146, 2.848, 14.436], [10.12, 9.71, 21.477], [0.134, 1.259, 15.542], [5.916, 2.689, 17.194], [4.868, 9.71, 21.481], [6.344, 6.209, 22.862], [2.385, 0.963, 23.245], [5.197, 7.959, 23.293], [4.702, 8.186, 17.772], [9.007, 0.96, 21.761], [6.144, 4.175, 19.557], [2.342, 2.714, 21.285], [7.595, 6.214, 21.275], [6.529, 6.037, 19.399], [8.563, 9.701, 17.325], [2.385, 7.962, 23.242], [3.757, 7.96, 21.771], [8.779, 0.881, 19.592], [1.381, 6.545, 16.271], [5.197, 4.46, 23.293], [7.636, 7.961, 23.23], [4.806, 6.205, 18.428], [5.341, 0.619, 13.997], [8.417, 5.623, 15.912], [-0.057, 7.959, 23.29], [4.868, 2.71, 21.481], [1.033, 6.192, 18.65], [6.344, 9.709, 22.863], [9.008, 7.96, 21.76], [2.955, 7.186, 17.179], [3.452, 0.906, 19.659], [0.726, 1.935, 18.704], [4.869, 6.209, 21.479], [3.755, 4.46, 21.772], [2.342, 9.716, 21.286], [6.186, 8.136, 19.295], [9.704, 1.134, 17.581], [8.917, 7.963, 19.646], [7.888, 4.601, 10.221], [8.332, 7.398, 12.673], [3.32, 9.754, 17.872], [9.963, 6.634, 16.815], [6.068, 9.721, 17.38], [3.889, 7.863, 13.674], [3.026, 9.742, 19.453], [1.612, 8.402, 12.337], [6.091, 4.596, 12.757], [4.966, 6.281, 14.482], [2.28, 0.34, 15.366], [3.055, 2.376, 17.232], [1.72, 8.863, 15.019], [5.986, 2.417, 14.492], [6.307, 0.965, 19.249], [6.549, 6.024, 13.039], [4.78, 0.932, 17.745]]}, "run_times": ["melt and quench of 2 cells with the learned potential PET-MAD, 64 runs (163 atoms): 3,358 to 9,322 s each on 4 vCPUs (AMD EPYC).", "r²SCAN relaxation in VASP, 128 runs (163 atoms): 1,114 to 22,033 s each on 16 vCPUs (AMD EPYC, Intel Xeon).", "HSE06 single point in VASP, 4 runs (163 atoms): 1,211 to 2,397 s each on 16 vCPUs (AMD EPYC, Intel Xeon)."]}